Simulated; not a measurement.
{"formula": "K4La3BiO8", "space_group": "R-3m", "property": "orbital make-up of the electronic states", "method": {"name": "r²SCAN, with Löwdin's projections of the states", "program": "our DFT code", "known_error": "In our tests on 61 crystals, our DFT code and VASP agreed within 0.05 eV on a centre and 1 point on a share nine times in ten, but another choice of orbitals often changes a share by 10 to 60% of itself, and typically moves a centre by 0.1 eV, or by 0.3 for an early metal's d and 0.7 for a metal's p."}, "notes": ["Our DFT code projects the states on free atoms' orbitals, made orthogonal by Löwdin's method, and our own script averages over energy, so counts and shares are approximate.", "A shell's centre is the mean energy of the middle 80% of its filled states, over all its element's atoms, and its marks are the means around their 10% and 90% points. Its count includes its share of the bonds, so a formally empty shell has one too.", "What a shell has below the lowest energy that is counted, as in the 2s bands of N, O and F, is left out, so its count can be short.", "Energies are from the valence-band top, and states are counted down to −12 eV, or −17 for K 3p and Bi 6s. A shell may have gaps between its marks, so its centre is a mean and needn't be a level. Weight in a distant band can pull a mark far out, and the centre too.", "The shares of the highest filled and the lowest empty state are means over any states that are degenerate with them. Those within 0.3 eV can differ, since a flatter band nearby can outweigh that state.", "The rest of the states lies in shells that aren't named, such as most elements' outer s, or in no orbital, as between the atoms. Most metals' empty p shells aren't projected on, so their neighbours' counts and shares take in part of that weight.", "The d shell of La is wide enough to take in part of the neighbours' states, so its weight in the filled states can be too high.", "The f shell of La is empty in the free atom, so its count is mixed in from other states, and its weight in the filled states depends much on the projection.", "r²SCAN puts the empty f levels of La too low, so their share of the lowest empty states can be too high.", "These states are calculated without spin–orbit coupling, which would split Bi 6p.", "The remaining notes are on the crystal's structure and ground state.", "With spin–orbit coupling a gap in r²SCAN is usually too narrow, so it needn't be nearer the real one than the gap without."], "values": {"filled_shells": {"K 3p": {"electrons_per_atom": 5.9, "centre_eV": -12.96, "lower_mark_eV": -13.3, "upper_mark_eV": -12.8}, "La 5d": {"electrons_per_atom": 1.2, "centre_eV": -2.1, "lower_mark_eV": -3.3, "upper_mark_eV": -1.1}, "La 4f": {"electrons_per_atom": 0.2, "centre_eV": -1.25, "lower_mark_eV": -2.3, "upper_mark_eV": -0.8}, "Bi 6s": {"electrons_per_atom": 1.8, "centre_eV": -8.38, "lower_mark_eV": -9.3, "upper_mark_eV": -0.3}, "Bi 6p": {"electrons_per_atom": 1.4, "centre_eV": -3.18, "lower_mark_eV": -3.5, "upper_mark_eV": -2.4}, "O 2p": {"electrons_per_atom": 4.9, "centre_eV": -1.61, "lower_mark_eV": -2.8, "upper_mark_eV": -0.9}}, "shares_within_0.3_eV_of_the_valence_band_top_percent": {"O 2p": 72, "Bi 6s": 15, "La 5d": 6, "La 4f": 2, "the rest": 4}, "shares_within_0.3_eV_of_the_conduction_band_bottom_percent": {"Bi 6p": 45, "O 2p": 19, "La 5d": 13, "La 4f": 4, "the rest": 18}, "shares_of_the_highest_filled_state_percent": {"O 2p": 74, "Bi 6s": 16, "La 5d": 5, "La 4f": 2, "the rest": 3}, "shares_of_the_lowest_empty_state_percent": {"Bi 6p": 47, "O 2p": 22, "La 4f": 8, "the rest": 23}}, "structure": {"cell": {"a": 7.361, "c": 18.676}, "sites": [["K", "3a", 0, 0, 0], ["K", "9e", 0.5, 0, 0], ["La", "9d", 0.5, 0, 0.5], ["Bi", "3b", 0, 0, 0.5], ["O", "6c", 0, 0, 0.2308], ["O", "18h", 0.1671, 0.8329, 0.1009]], "relaxed_in": "r²SCAN", "starting_structure": "a calculated one from the Alexandria database"}, "ground_state": {"method": "r²SCAN", "program": "our DFT code", "energy_above_hull_meV_per_atom": 28, "magnetic_order": "none"}, "notes_on_the_results": {"notes": ["The highest energy at which K 3p holds most of the states is −12.77 eV, with no empty range between that and the next filled states.", "The remaining notes are on the crystal's structure and ground state.", "Without spin–orbit coupling, a wide gap in r²SCAN of an oxide of Bi is typically within about 10% of the measured edge of absorption."]}, "run_times": {"this_property": ["Our DFT code, r²SCAN single point with density of states (16 atoms, 4×4×4 k-mesh, 9×9×9 k-mesh for the density of states): 23 s on 16 vCPUs (Intel Xeon)."]}}